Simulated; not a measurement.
{"formula": "NbV6Mo", "space_group": "Amm2", "property": "relaxed structure and formation energy", "method": {"name": "r²SCAN", "program": "dft", "known_error": "On magnetic metals in our tests, it missed measured formation enthalpies by 0.08 eV per atom and volumes by 2% on average. Its competing phases and elements may have used any of our builds. Put on one zero, their energies agreed within 0.13 meV per atom in nine of ten, but about one magnetic run in fifty ended in another state."}, "notes": ["A learned potential took the relaxation's first steps, and DFT finished it. No distortion of lower symmetry was looked for, except any that an order of spins or orbitals brings, so the crystal may be unstable against one.", "The hull is built from a list of measured and predicted phases of these elements, in the same method. Most of those were relaxed by a learned potential and then loosely by DFT, which in a few left the potential's cell as it was.", "In our tests the cohesive energies of 22 transition metals missed by 0.4 eV per atom on average, and a compound carries its elements' errors in proportion.", "The states at the Fermi level are averaged over about 0.1 eV.", "A label such as V1 counts that element's sites, in the structure's order.", "The formation energy is relative to bcc Nb, bcc V and bcc Mo.", "Our list of phases has no other structure of this formula, so none was compared.", "r²SCAN can give a metal moments that are too large, or that the real one lacks, and can choose the wrong order."], "structure": {"cell": {"a": 4.354, "b": 8.563, "c": 6.15}, "sites": [["Nb", "2a", 0, 0, 0], ["V", "2a", 0, 0, 0.5006], ["V", "2b", 0.5, 0, 0.2562], ["V", "4d", 0, 0.2449, 0.2504], ["V", "4e", 0.5, 0.2465, 0.4994], ["Mo", "2b", 0.5, 0, 0.7446]], "relaxed_in": "r²SCAN", "before_relaxation": {"source": "a calculated one from the Alexandria database", "space_group": "Amm2", "cell": {"a": 4.386, "b": 8.547, "c": 6.149}, "sites": [["Nb", "2a", 0, 0, 0], ["V", "2a", 0, 0, 0.4978], ["V", "2b", 0.5, 0, 0.2544], ["V", "4d", 0, 0.2453, 0.2494], ["V", "4e", 0.5, 0.2467, 0.4976], ["Mo", "2b", 0.5, 0, 0.7417]]}}, "values": {"formation_energy_eV_per_atom": -0.009, "energy_above_hull_meV_per_atom": 60, "cohesive_energy_eV_per_atom": 5.02, "band_gap_eV": 0.0, "states_at_fermi_level_per_eV_per_atom": 1.3, "unenhanced_sommerfeld_coefficient_mJ_per_K2_per_mol_of_atoms": 3.05, "density_g_per_cm3": 7.16, "volume_Å3_per_atom": 14.33, "magnetic_order": "antiferromagnetic", "kind_of_order_is_decided_in_this_method": true, "net_moment_μB_per_formula_unit": 0.0, "dimensions_of_bonding": 3, "is_polar": true, "nearest_neighbours_Å": {"V–Mo": 2.59, "V–V": 2.59, "Nb–V": 2.6}, "neighbours": {"Nb": "12 V (6 at 2.60 to 2.69 and 6 at 3.07 to 3.08 Å) and 2 Mo at 2.68 Å", "V1": "10 V (6 at 2.60 to 2.67 and 4 at 3.03 Å), 2 Mo at 2.64 Å and 2 Nb at 3.07 and 3.08 Å", "V2": "10 V (6 at 2.59 to 2.68 and 4 at 3.02 Å), 2 Nb at 2.69 Å and 2 Mo at 3.00 and 3.15 Å", "V3": "10 V (6 at 2.60 to 2.67 and 4 at 3.02 to 3.08 Å), 2 Nb at 2.60 and 2.67 Å and 2 Mo at 3.08 Å", "V4": "10 V (6 at 2.59 to 2.68 and 4 at 3.03 to 3.08 Å), 2 Mo at 2.59 and 2.68 Å and 2 Nb at 3.07 Å", "Mo": "12 V (6 at 2.59 to 2.68 and 6 at 3.00 to 3.15 Å) and 2 Nb at 2.68 Å"}, "lowest_mixture_of_other_formulas": [{"formula": "V14Mo", "space_group": "P-1", "share_of_atoms": 0.375, "formation_energy_eV_per_atom": -0.04, "structure_is_from": "our own calculations"}, {"formula": "NbV2", "space_group": "P6_3/mmc", "share_of_atoms": 0.375, "formation_energy_eV_per_atom": -0.063, "structure_is_by_analogy": true}, {"formula": "V3Mo2", "space_group": "R-3m", "share_of_atoms": 0.25, "formation_energy_eV_per_atom": -0.121, "structure_is_by_analogy": true}], "energy_above_that_mixture_meV_per_atom": 60}, "run_times": {"relaxation_and_ground_state": ["The learned potential PET-OMat, first guess at the structure, which DFT may not use (8 atoms): 11 s on 4 vCPUs (AMD EPYC).", "r²SCAN single point, 29 runs: from 11 s (8 atoms, 256 k-points, light settings) to 1.9 min (16 atoms, 128 k-points, spin-polarised, light settings) on 4 vCPUs, summing to 22 min.", "r²SCAN single point, 12 runs (spin-polarised): from 22 s (8 atoms, 768 k-points) to 70 s (16 atoms, 128 k-points, light settings) on 16 vCPUs (AMD EPYC), summing to 8.0 min.", "r²SCAN relaxation, 3 runs (spin-polarised): from 23 s (8 atoms, 360 k-points, 6 steps) to 45 s (16 atoms, 180 k-points, 6 steps) on 16 vCPUs, summing to 95 s.", "r²SCAN single point, 3 runs (8 atoms, 256 k-points, spin-polarised, light settings): 2.1 to 8.5 min each on 4 vCPUs, summing to 18 min.", "r²SCAN single point with band energies (16 atoms, 384 k-points, bands at 192 k-points, spin-polarised): 83 s on 16 vCPUs (Intel Xeon).", "Together these used 5.6 vCPU-hours."]}}